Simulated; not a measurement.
{"formula": "HfMn2Ga4", "space_group": "I4/mmm", "property": "plasma frequency and Fermi velocity", "method": {"name": "r²SCAN", "program": "The DFT code and BoltzTraP2 26.3.1", "known_error": "In our tests on 28 metals, its plasma frequencies missed the measured ones by 13% in the median and were mostly too high, most of all in the magnets Fe and FeSn, at 1.7 and 2.6 times the measured."}, "notes": ["BoltzTraP2 interpolated the bands from 430 irreducible k-points. The sums over the Fermi surface are at 300 K, without spin–orbit coupling, averaged over magnetic domains. The plasma frequency is Drude's, unscreened. All electrons are taken to have one mean free path λ, which isn't calculated. Correlations that make electrons heavier are left out.", "These are the figures of the magnetic order that is given, and can change much with that order.", "The remaining notes are on the crystal's structure and ground state.", "r²SCAN can give a metal moments that are too large, or that the real one lacks, and can choose the wrong order."], "caution": "The crystal's structure or ground state is in some doubt; see the notes after the results.", "values": {"plasma_frequency_eV": 3.22, "rms_fermi_velocity_1e5_m_per_s": 4.08, "resistivity_times_mean_free_path_1e-16_ohm_m2": 21.2, "lowest_plasma_frequency_eV": 3.17, "highest_plasma_frequency_eV": 3.33, "resistivity_times_mean_free_path_along_best_axis_1e-16_ohm_m2": 18.5, "resistivity_times_mean_free_path_along_worst_axis_1e-16_ohm_m2": 22.9}, "structure": {"cell": {"a": 6.427, "c": 5.191}, "sites": [["Hf", "2a", 0, 0, 0], ["Mn", "4d", 0, 0.5, 0.25], ["Ga", "8h", 0.3039, 0.3039, 0]], "relaxed_in": "r²SCAN", "starting_structure": "a calculated one from the Alexandria database"}, "ground_state": {"method": "r²SCAN", "program": "dft", "energy_above_hull_meV_per_atom": 55, "magnetic_order": "antiferromagnetic"}, "notes_on_the_results": {"notes": ["The plasma frequency is 3.17 eV in the ab plane and 3.33 along c, with a root mean square of 3.22. On their own k-mesh, these sums have 0.37 states per eV and atom at the Fermi level.", "The resistivity times λ is 22.9 × 10⁻¹⁶ Ω m² in the ab plane and 18.5 along c, with a harmonic mean of 21.2.", "The remaining notes are on the crystal's structure and ground state.", "In its magnetic order, a distortion strains the crystal by up to 0.5% and shifts atoms by up to 0.01 Å, which is averaged out in the structure that is given."]}, "run_times": {"this_property": ["r²SCAN single point with band energies, 5 runs (14 atoms, 500 k-points, spin-polarised): from 33 s (bands at 72 k-points) to 2.2 min (bands at 430 k-points) on 16 vCPUs, summing to 5.1 min.", "BoltzTraP2, band interpolation and Boltzmann transport, 3 runs (14 atoms, 14 bands): from 5 s (72 irreducible k-points) to 8 s (430 irreducible k-points) on 4 vCPUs (AMD EPYC), summing to 20 s.", "Together these used 83 vCPU-minutes."]}}